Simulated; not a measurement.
{"formula": "HfSe", "space_group": "P6_3/mmc", "property": "relaxed structure and formation energy", "method": {"name": "r²SCAN", "program": "dft", "known_error": "On compounds other than oxides and halides in our tests, it missed measured formation enthalpies by 0.06 eV per atom and volumes by 1.6% on average. Its competing phases and elements may have used any of our builds. Put on one zero, their energies agreed within 0.13 meV per atom in nine of ten, but about one magnetic run in fifty ended in another state."}, "notes": ["A learned potential took the relaxation's first steps, and DFT finished it. No distortion of lower symmetry was looked for, except any that an order of spins or orbitals brings, so the crystal may be unstable against one.", "The values with spin–orbit coupling rest on a further run, with no atom moved. All the others leave it out.", "The hull is built from a list of measured and predicted phases of these elements, in the same method. Most of those were relaxed by a learned potential and then loosely by DFT, which in a few left the potential's cell as it was.", "In our tests the cohesive energies of 22 transition metals missed by 0.4 eV per atom on average, and a compound carries its elements' errors in proportion.", "The states at the Fermi level are averaged over about 0.1 eV.", "The formation energy is relative to hcp Hf and trigonal Se."], "values": {"formation_energy_eV_per_atom": -1.196, "energy_above_hull_meV_per_atom": 135, "cohesive_energy_eV_per_atom": 5.64, "band_gap_eV": 0.0, "states_at_fermi_level_per_eV_per_atom": 0.28, "unenhanced_sommerfeld_coefficient_mJ_per_K2_per_mol_of_atoms": 0.65, "density_g_per_cm3": 11.14, "volume_Å3_per_atom": 19.2, "magnetic_order": "none", "formation_energy_with_spin_orbit_eV_per_atom": -1.193, "band_gap_with_spin_orbit_eV": 0.0, "states_at_fermi_level_with_spin_orbit_per_eV_per_atom": 0.26, "dimensions_of_bonding": 3, "is_polar": false, "nearest_neighbours_Å": {"Hf–Se": 2.73}, "neighbours": {"Hf": "6 Se at 2.73 Å and 8 Hf (6 at 3.45 and 2 at 3.72 Å) [HfSe₆ octahedron, angles 78 to 102°]", "Se": "6 Hf at 2.73 Å"}, "lowest_mixture_of_other_formulas": [{"formula": "Hf23Se25", "space_group": "P1", "share_of_atoms": 0.889, "formation_energy_eV_per_atom": -1.313, "structure_is_from": "the Materials Project"}, {"formula": "Hf2Se", "space_group": "P6_3/mmc", "share_of_atoms": 0.111, "formation_energy_eV_per_atom": -0.932, "structure_is_from": "the Materials Project"}], "energy_above_that_mixture_meV_per_atom": 74}, "structure": {"cell": {"a": 3.45, "c": 7.449}, "sites": [["Hf", "2a", 0, 0, 0], ["Se", "2c", "1/3", "2/3", 0.25]], "relaxed_in": "r²SCAN", "before_relaxation": {"source": "a calculated one from the Open Quantum Materials Database", "space_group": "P6_3/mmc", "cell": {"a": 3.45, "c": 7.468}, "sites": [["Hf", "2a", 0, 0, 0], ["Se", "2c", "1/3", "2/3", 0.25]]}}, "notes_on_the_results": {"notes": ["Through its 6 Se, Hf shares faces with 2 Hf, edges with 6 Hf, and corners with 12 Hf (Hf–Se–Hf 137°).", "The crystal lies 135 meV per atom above another structure of this formula, one built by analogy with a form of ZrSe, in space group P-6m2. That structure has a formation energy of −1.331 eV per atom and 19.3 Å³ per atom, and is listed with 2 atoms in its primitive cell. On its own mesh of k-points, that structure's gap is zero in r²SCAN.", "The relaxed crystal is itself among the listed phases, one built by analogy.", "No lower state came from starting with parallel spins.", "Its electrons could fill whole bands, but these overlap the next by at least 0.95 eV."]}, "run_times": {"relaxation_and_ground_state": ["The learned potential PET-MAD, first guess at the structure, which DFT may not use (4 atoms): 35 s on 4 vCPUs (AMD EPYC).", "r²SCAN single point, 4 runs (4 atoms): from 5 s (500 k-points, light settings) to 8 s (500 k-points, spin-polarised, light settings) on 4 vCPUs (AMD EPYC), summing to 28 s.", "r²SCAN relaxation (4 atoms, 605 k-points, 5 steps): 10 s on 4 vCPUs (AMD EPYC).", "r²SCAN relaxation (4 atoms, 3,249 k-points, 4 steps): 7 s on 16 vCPUs (AMD EPYC).", "r²SCAN single point with band energies (4 atoms, 864 k-points, bands at 224 k-points): 11 s on 4 vCPUs (AMD EPYC).", "r²SCAN single point with density of states (4 atoms, 2,312 k-points): 18 s on 4 vCPUs (AMD EPYC).", "r²SCAN+SOC single point with density of states (4 atoms, 2,312 k-points): 17 s on 16 vCPUs (AMD EPYC).", "Together these used 13 vCPU-minutes."]}}